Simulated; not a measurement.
{"formula": "Ba(BF4)2", "space_group": "C2/m", "property": "surface energy and band edges", "of": {"face": "(1 1 -1)", "termination": "2 F, with F at 0.59 Å beneath it as cut"}, "method": {"name": "r²SCAN on a slab, with HSE06 for the band edges that are marked so", "program": "dft", "known_error": "In our tests on ten faces, ionisation energies were on average 0.4 eV off in HSE06 and 0.8 in r²SCAN, and up to 1.1 and 1.7 too low (MgO), and seven faces' affinities 0.3 and 0.4 eV off on average, and up to 0.9 and 1.2; the surface energy is untested."}, "notes": ["The band edges are the crystal's own, and leave out the face's states in the gap.", "The cut breaks 10.0 Ba–F (2.76 to 2.88 Å) bonds per nm², for the two new faces together.", "The slab is bare and stoichiometric. A learned potential (PET-OMat) chose its cut and starting positions, from which r²SCAN relaxed it, with its middle held. A reconstruction may have been missed.", "The remaining notes are on the crystal's structure and ground state.", "The gap of a halide in r²SCAN is typically 25 to 35% too narrow, by our tests."], "caution": "Some of these results are doubtful; see the notes after them.", "structure": {"cell": {"a": 12.531, "b": 5.024, "c": 4.746, "beta": 111.95}, "sites": [["Ba", "2a", 0, 0, 0], ["B", "4i", 0.3481, 0, 0.2873], ["F", "4i", 0.2293, 0, 0.1421], ["F", "4i", 0.4004, 0, 0.0686], ["F", "8j", 0.1153, 0.2711, 0.5345]], "relaxed_in": "r²SCAN", "starting_structure": "a measured one from the Crystallography Open Database", "slab": {"atoms": 55, "thickness_A": 17.2, "surface_cell": {"a": 6.77, "b": 6.75, "gamma": 61.5}}}, "values": {"surface_energy_J_per_m2": 0.22, "ionisation_energy_eV": 9.7, "electron_affinity_eV": 0.54, "ionisation_energy_hse06_eV": 10.88, "electron_affinity_hse06_eV": 0.26, "filled_surface_states_above_valence_top_eV": 0.39, "tensile_surface_stress_averaged_over_directions_N_per_m": 0.6, "outer_atoms_move_out_from_slab_middle_A": {"F": -0.05}}, "ground_state": {"method": "r²SCAN", "program": "dft", "energy_above_hull_meV_per_atom": 0, "magnetic_order": "none"}, "notes_on_the_results": {"notes": ["The gap is wider than any in our tests, so the band edges may be off by more than in those."]}, "run_times": {"this_property": ["The learned potential PET-OMat, first guess at the structure, which DFT may not use (11 atoms): 8 s on 4 vCPUs (AMD EPYC).", "The learned potential PET-OMat, screening and relaxations of candidate slabs, 3 runs (at most 128 atoms): from 80 s (1 face) to 12 min (15 faces) on 16 vCPUs (AMD EPYC), summing to 15 min.", "r²SCAN relaxation in a fixed cell, 6 runs (cell with vacuum): from 18 s (33 atoms, 16 k-points, 6 steps) to 41 s (55 atoms, 9 k-points, 5 steps) on 16 vCPUs (Intel Xeon), summing to 2.9 min.", "r²SCAN single point, 4 runs (cell with vacuum): from 15 s (33 atoms, 9 k-points) to 34 s (55 atoms, 16 k-points) on 16 vCPUs (Intel Xeon), summing to 93 s.", "r²SCAN single point, 8 runs: from 10 s (11 atoms, 63 k-points) to 49 s (33 atoms, 16 k-points, cell with vacuum) on 4 vCPUs (Intel Xeon), summing to 3.2 min.", "r²SCAN single point with band energies, 3 runs (cell with vacuum): from 43 s (55 atoms, 9 k-points, bands at 20 k-points) to 51 s (55 atoms, 16 k-points, bands at 26 k-points) on 16 vCPUs (Intel Xeon), summing to 2.3 min.", "r²SCAN single point with band energies, 2 runs (11 atoms, bands at 1 k-point): 8 s (32 k-points) and 8 s (48 k-points) on 4 vCPUs (Intel Xeon).", "HSE06 single point with band energies (11 atoms, 32 k-points, bands at 1 k-point): 5 s on 16 vCPUs (AMD EPYC).", "HSE06 single point, 3 runs (cell with vacuum): from 25 s (33 atoms, 4 k-points) to 40 s (33 atoms, 9 k-points) on 16 vCPUs (Intel Xeon), summing to 91 s.", "Together these used 6.5 vCPU-hours.", "These runs were for 3 cuts of its faces together."]}}